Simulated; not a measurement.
{"film": "amorphous In–Ga oxide (In:Ga = 1:2)", "defect": "one added H", "method": "Plane-wave PAW DFT in VASP 6.6.1, with the potentials In_d, Ga_d_GW, Zn, O and H, at 450 eV, in a periodic amorphous cell of about 72 metal atoms, made self-consistent at the one k-point (¼, ¼, ¼). Each run begins with a rough one in PBEsol, which in a charged cell gives a BRMIX warning, as it starts from neutral atoms. Every run is a single point at a structure that r²SCAN relaxed in our DFT code, in a cell that a learned potential had quenched. A defect's structure is a minimum from a search about one site. It needn't be the lowest there, nor its charge the stable one. The cell has one defect for about 100 O, and a uniform background cancels any charge. Its O are matched to the perfect film's by the least movement, which also names any vacant site, and a distance from the defect is from the nearest of that site and its H. r²SCAN and LAK are meta-GGAs, and HSE06 is a screened hybrid. A quadrupole coupling, as NMR sees it, is C_Q = eQV_zz/h, where V_zz is the largest principal value in size of the electric field gradient at the nucleus, with the atoms at rest and no spin. η is that tensor's asymmetry, from 0 to 1, and near 1 the sign of C_Q means little. Q is 2.85783 for ²H, −25.58 for ¹⁷O, 772 for ¹¹⁵In, 107 for ⁷¹Ga and 122 for ⁶⁷Zn, in mb (Pyykkö, Mol. Phys. 116, 1328, 2018), the last good to 8%. The cores are frozen, so their polarisation is left out. The atoms described are any H, any hydroxyl's O, the nearest metal to any H on metal and, where electrons are trapped, the nearby metal or pair of metals whose spheres gain most s electrons in r²SCAN. Beside an H, those must also match the metals that hold the electrons in our DFT code. If that leaves no O or no metal, the most changed one is added, which is that within 4 Å whose 1s level the defect moves most, up or down. In, Ga and Zn count as bonded to O within 2.65, 2.35 and 2.5 Å, and to H within 2.45, 2.2 and 2.25, and H to O within 1.3.", "film's_making": "The film is modelled by 8 cubic, periodic and stoichiometric cells of 180 atoms, with no surface and no hydrogen of their own. A learned potential cooled each from a melt, at 10 K/ps from 1,900 to 700 K, at no pressure. r²SCAN relaxed the cells to zero pressure, though a cube keeps a shear stress of about 1 GPa, and aged them: it put a vacancy (neutral, and +2) or a proton at each O, or a hydride beside each metal atom, relaxed, undid that and relaxed again, and kept any form that was over 0.04 eV lower with no O–O or metal–metal bond. A wider search can still find lower ones. A sputtered or ALD film isn't made so, and its structure may differ.", "known_errors": "Against PySCF's r²SCAN with all electrons in 11 small molecules, the gradients at In, Ga and Zn were on average 10 to 12% too small with the usual potentials, and 2 to 4% with semicore ones, which free the next s and p shells. With either they were about 4% too small at O, and 3% too large at H. In four cells of amorphous InGaZnO₄, semicore potentials raised In's by 10%, Ga's by 9% and Zn's by 4%. No value here is corrected for that. In five defects' cells with the usual potentials, a cutoff of 600 eV or four k-points moved an element's in r²SCAN by under 1% on average. No larger cell was tried, and no second code has repeated a film.", "lab_check": "Against seven measured couplings of Zn, Ga and O in crystalline oxides and hydroxides, r²SCAN's median miss was 20%, which misses our bar of 15%, LAK's 20% and HSE06's 18%. r²SCAN's were 20 to 26% too small at three Ga, 43% at the one Zn, and up to 17% too large at three O. With semicore potentials, which we tried afterwards, its median miss was 18%. We found none at In or H, or in a film.", "series": "Quadrupole couplings: added H atoms in amorphous In–Ga oxide (In:Ga = 1:2)", "cell": {"name": "cell 2, site 166", "atoms_with_no_defect": "In24 Ga48 O108", "side_Å": 13.1, "film's_density_g/cm³": 5.82}, "charge": "+1", "hydrogen_is": "a hydroxyl", "atoms_within_4_Å_of_the_defect_or_described_below,_by_their_numbers_in_this_cell,_xyz_in_Å": "H 180: 0.00 0.00 0.00; O 113: 0.78 0.55 0.14; Ga 48: 0.34 2.10 1.27; Ga 55: 1.30 1.51 -1.53; O 76: 0.49 -1.42 2.04; O 152: 0.05 -1.93 -1.68; Ga 24: 2.15 -1.09 1.29; O 95: -0.56 1.61 -2.24; O 123: -2.79 0.04 0.59; O 88: -1.48 2.14 1.52; O 165: 2.72 -1.29 -0.48; O 166: 0.40 3.04 -0.48; O 143: 1.07 1.19 2.81; O 119: 1.82 0.08 -2.71; O 115: -1.56 -2.89 0.37; Ga 27: -2.88 -1.69 -0.06; Ga 44: 0.08 -3.46 -0.62; Ga 68: 1.99 -1.76 -2.34; Ga 64: 0.36 -0.33 3.53; Ga 47: -2.66 0.75 2.34; O 107: 3.08 1.77 -0.70; Ga 70: -1.36 -2.06 -2.85; Ga 40: -0.49 -3.17 2.05; O 121: -1.45 -0.03 3.62; O 80: 0.93 -3.75 0.94", "nuclei": [{"nucleus": "²H of atom 180", "is": "a hydroxyl's H", "neighbours_(and_how_many_O_each_metal_has)": "nearest O at 0.970 and 2.53 Å; its O has Ga at 1.97 Å (5 O), Ga at 1.99 Å (6 O)", "C_Q_MHz": {"r²SCAN": 0.288, "LAK": 0.288, "HSE06": 0.289}, "η": {"r²SCAN": 0.01, "LAK": 0.01, "HSE06": 0.02}}, {"nucleus": "¹⁷O of atom 113", "is": "a hydroxyl's O", "neighbours_(and_how_many_O_each_metal_has)": "Ga at 1.97 Å (5 O), Ga at 1.99 Å (6 O); H at 0.970 Å", "from_the_defect_Å": 0.97, "in_the_perfect_film": "Ga at 1.86 Å (5 O), Ga at 1.89 Å (6 O), Ga at 1.94 Å (5 O)", "moved_from_there_Å": 0.26, "in_the_perfect_film_in_r²SCAN": {"C_Q_MHz": 5.26, "η": 0.2}, "C_Q_MHz": {"r²SCAN": -6.19, "LAK": -6.47, "HSE06": -6.17}, "η": {"r²SCAN": 0.4, "LAK": 0.37, "HSE06": 0.41}}, {"nucleus": "⁷¹Ga of atom 48", "is": "the most changed metal within 4 Å", "neighbours": "O at 1.84, 1.93, 1.94, 1.97 and 1.99 Å; nearest metal Ga at 3.02 Å", "from_the_defect_Å": 2.48, "in_the_perfect_film": "O at 1.85, 1.86, 1.96, 1.96 and 2.03 Å; nearest metal Ga at 2.93 Å", "moved_from_there_Å": 0.1, "in_the_perfect_film_in_r²SCAN": {"C_Q_MHz": 9.1, "η": 0.93}, "C_Q_MHz": {"r²SCAN": -11.2, "LAK": -11.4, "HSE06": -11.7}, "η": {"r²SCAN": 0.94, "LAK": 0.94, "HSE06": 0.94}}], "other_atoms_within_4_Å": {"columns": "the atom (and its neighbours), its distance from the defect in Å, C_Q in MHz in the perfect film in r²SCAN, the same here in r²SCAN, LAK and HSE06, and η here in r²SCAN", "rows": ["Ga 55 (6 O) 2.51 13.2 7.8 7.9 8.2 0.17", "O 76 (Ga3) 2.53 6.40 5.89 5.59 6.06 0.66", "O 152 (Ga3) 2.56 5.12 4.57 4.29 4.71 0.44", "Ga 24 (4 O, was 5 O) 2.73 20.6 -21.0 -21.3 -21.9 0.80", "O 95 (Ga3) 2.82 4.35 4.07 3.79 4.22 0.39", "O 123 (Ga3) 2.86 5.63 5.22 4.93 5.35 0.78", "O 88 (Ga3) 3.01 6.54 6.53 6.12 6.73 0.51", "O 165 (In2Ga2) 3.05 2.40 -2.88 -2.85 -2.90 0.78", "O 166 (Ga4) 3.10 1.91 2.01 1.92 2.10 0.60", "O 143 (InGa2) 3.24 4.86 5.23 4.88 5.41 0.17", "O 119 (InGa2) 3.27 4.91 5.00 4.70 5.21 0.22", "O 115 (Ga3) 3.30 -6.00 -6.10 -5.81 -6.27 0.78", "Ga 27 (4 O) 3.34 29.5 29.1 29.1 30.3 0.71", "Ga 44 (5 O) 3.52 -23.8 22.6 23.0 23.2 0.92", "Ga 68 (6 O) 3.54 -16.1 -17.2 -17.4 -17.8 0.48", "Ga 64 (4 O) 3.56 -11.4 -11.3 -11.4 -11.9 0.41", "Ga 47 (5 O) 3.62 -14.2 -16.1 -16.4 -16.7 0.63", "O 107 (InGa2) 3.62 5.07 5.26 4.95 5.46 0.14", "Ga 70 (4 O) 3.77 -12.0 -12.0 -12.0 -12.6 0.52", "Ga 40 (6 O) 3.81 -24.8 -25.5 -25.7 -26.3 0.07", "O 121 (Ga3) 3.90 4.74 4.77 4.49 4.94 0.38", "O 80 (InGa2) 3.98 5.11 4.88 4.54 5.09 0.76"]}, "run_times": ["r²SCAN ground state, with core levels and field gradients, in VASP, 2 runs (180 to 181 atoms): 780 to 828 s each on 16 vCPUs (AMD EPYC).", "LAK ground state, with core levels and field gradients, in VASP (181 atoms): 1,042 s on 16 vCPUs (AMD EPYC).", "HSE06 ground state, with core levels and field gradients, in VASP (181 atoms): 3,779 s on 16 vCPUs (Intel Xeon)."]}